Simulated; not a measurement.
{"formula": "Cs2RbSnSb2", "space_group": "Ibam", "property": "Bader charges", "method": {"name": "r²SCAN+rVV10, with Bader's analysis of the density", "program": "our DFT code", "known_error": "In our tests on over 100 crystals, our DFT code's and VASP's mean charges of an element differed by 0.01 e in the median, and by about 0.3 e at most, in perchlorates, where our DFT code's match a calculation with all the electrons."}, "notes": ["A Bader charge is not an oxidation state: in a salt it's usually smaller, and in an alloy it also counts how the atoms share the space.", "Our own script averages the atoms' charges, and gives any maximum of the density on a bond between two like atoms of a non-metal or metalloid to those atoms.", "Electrons between the atoms, as in an electride, count as an atom's unless the density has a maximum there.", "The values leave out spin–orbit coupling."], "structure": {"cell": {"a": 8.336, "b": 16.845, "c": 7.636}, "sites": [["Cs", "8j", 0.2412, 0.3272, 0], ["Rb", "4a", 0, 0, 0.25], ["Sn", "4b", 0.5, 0, 0.25], ["Sb", "8j", 0.1931, 0.5998, 0]], "relaxed_in": "r²SCAN+rVV10", "starting_structure": "a calculated one from the Alexandria database"}, "values": {"mean_charges_e": {"Cs": 0.69, "Rb": 0.69, "Sn": 0.21, "Sb": -1.14}, "mean_basin_volumes_Å3": {"Cs": 45.6, "Rb": 30.1, "Sn": 30.1, "Sb": 56.8}}, "ground_state": {"method": "r²SCAN+rVV10", "program": "our DFT code", "energy_above_hull_meV_per_atom": 75, "magnetic_order": "none"}, "run_times": {"this_property": ["Our DFT code, r²SCAN+rVV10 single point with Bader charges (12 atoms, 200 k-points): 35 s on 16 vCPUs (Intel Xeon)."]}}